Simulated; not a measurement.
{"formula": "AlSb", "crystal": "AlSb", "space_group": "F-43m", "property": "how much a point defect lowers the lattice thermal conductivity", "of": {"defect": "W on Al's site", "site": "4a (0, 0, 0)", "charge": 1, "unpaired_electrons": 2, "guest's_distance_from_that_site_in_r²SCAN_Å": 0.01, "masses_amu": {"W": 183.8, "Al": 27.0}, "1e20_per_cm3_as_percent_of_the_atoms": 0.3}, "series": ["Defects on Al's site in AlSb, at a charge of +1, as scatterers of heat", "W on Al's site in AlSb, at each charge, as a scatterer of heat", "W on Al's site in different crystals, at a charge of +1, as a scatterer of heat"], "method": {"programs": "VASP 6.6.1 for the forces, phono3py 4.13 for three-phonon scattering and the Boltzmann equation, FourPhonon 1.3 for four-phonon scattering, and our own scripts for the sum over the three lowest branches, isotope scattering (by Tamura's formula), relaxations, force constants and T-matrix", "steps": ["The defect's spin and starting structure were taken from a separate search of ours in VASP, among several structures. By that search's energies in r²SCAN+rVV10, set against HSE06's band edges, this is its stable charge for Fermi levels from 0 to 0.95 eV above the valence-band top, in a gap of 1.76 eV.", "It was relaxed in r²SCAN in supercells of 64 and 216 sites, and from r²SCAN's structure in HSE06 and in PBEsol in 64, each at that method's own lattice constants, in a uniform background charge, with its spin held. Since one k-point can distort a defect in the small supercell, r²SCAN relaxed it there with 4 symmetric ones, and the force that one alone then leaves was taken out of the other two methods' relaxations. Its distances and stretching constants are given for the large supercell in r²SCAN, and for the small one in the other two. ", "In each of those, force constants were calculated for the guest and its first neighbours, and for any far-moved or spin-bearing atoms and their neighbours, by moves of ±0.02 Å, with symmetry used for equivalent atoms. In r²SCAN's small supercell that was done for the nearest 17 atoms, out to about the second neighbours, and every method takes the outer ones' part from there. HSE06 and PBEsol take the change from the small supercell to the large one from r²SCAN. Further out, to about 12 Å, the change in the force constants comes from the defect's strain and the pure crystal's third-order constants.", "Each phonon's rate of scattering is the T-matrix's, which holds to all orders for one defect in an endless crystal (after Mingo and others, 2010). It's averaged over the defect's orientations, multiplied by the concentration, and added to the phonon's other rates. A rate that is given for a frequency is a weighted mean over the phonons within about 12% of it, each scaled to it as the fourth power (or within about 20% and as the square, for the pure crystal's). So near a sharp resonance it can be far from the rate at that very frequency. Mass and bonds interfere, so their separate parts don't add up to the whole. A resonance here is a frequency at which one scattering channel's phase shift rises through an odd multiple of π/2, where that channel scatters as strongly as it can. It may be sharp or very broad, and is counted only if the shift goes on by at least 0.1π before it falls back. The shifts are found with the crystal's spectrum smoothed over about 0.2% of its highest frequency, so a resonance that needs a sharper feature of that spectrum, such as a flat band's edge, isn't counted. In 200 tests on coarser grids of frequencies and wavevectors, 96% gave the same result within 3%. In the others the lowest resonance moved by up to 60%, or was found on only one grid.", "The pure crystal was relaxed in each method, at 0 K and with no thermal expansion. HSE06's was relaxed in r²SCAN with the hybrid's change in the forces and stress added, as found in a supercell of 64 atoms.", "Its harmonic force constants come from moving each atom by ±0.02 Å, in r²SCAN in a supercell of 216 atoms. HSE06's and PBEsol's are those, plus the method's own difference from r²SCAN in 64 atoms. Each supercell has one k-point, away from Γ, and a cutoff of 420 eV. The dipoles' long-range part has VASP's Born charges in PBEsol, and the electronic permittivity in r²SCAN from our DFT code. It's multiplied by 1.05 in HSE06 and 0.91 in PBEsol, as fitted to their distant force constants.", "Its third- and fourth-order constants were fitted to the forces in small, randomly shaken supercells, in r²SCAN and in PBEsol. HSE06 has no fit of its own. It takes r²SCAN's, with the third order multiplied by 1.04, the ratio of the two methods' cubic forces in one shaken supercell.", "The conductivity is the lattice's alone, with three-phonon, four-phonon and natural isotope scattering, and is a mean over directions unless one is named. Relaxation times were summed over a mesh of 29,791 wavevectors, except in the three lowest branches, which our own script summed over 6,000 distinct ones that crowd towards Γ. There the three- and four-phonon rates are interpolated, with the three-phonon ones near Γ calculated on meshes two and four times as fine. For longer waves than were calculated, both are taken to fall as the square of the frequency. What the full solution of the Boltzmann equation adds to the relaxation times' result was taken from a mesh of 9,261 wavevectors, and the tunnelling between branches was added."], "known_error": "This method missed our pass mark against measurements at 300 K. For 11 impurities that give few free carriers, r²SCAN's added thermal resistivity is typically off by a factor of 1.6, either way, where the mark was 1.5. The worst three are off by 2.5 to 3, and the conductivity itself typically by 22%. Of 21 pairs of their samples that differ clearly, 15 are in the right order. A twelfth impurity gave no result. It's much worse for dopants that give free carriers. For five in Si, 3C-SiC and GaN, the measured added resistivity is typically four times r²SCAN's, and can be far more, probably because the carriers' own scattering is left out. So these values aren't those of a crystal with that many free carriers. The change in the force constants is cut off beyond the nearest atoms, in every method alike. Against r²SCAN's own forces for a frozen sound wave, on ten dopants, that put the bonds' part of the scattering off by about 10% in the middle of the acoustic band, and by a typical factor of 1.5 (2.7 at worst) at the lowest frequencies tested, either way. Against published calculations of 12 defects, r²SCAN's added resistivity is within 40% for nine. For three shallow dopants it's about two to four times smaller than theirs, which we haven't explained."}, "results": {"r²SCAN": {"mean_conductivity_at_300_K_without_free_carriers_W_per_m_K": {"pure": 62.6, "1e17 per cm³": 62.4, "1e18 per cm³": 60.5, "1e19 per cm³": 48.3, "1e20 per cm³": 22.4, "1e21 per cm³": 7.06}, "defects_per_cm3_that_lower_it_by": {"a tenth": 3.3e+18, "half": 4.5e+19}, "with_1e20_defects_per_cm3": {"fall_at_300_K_percent": 64, "added_thermal_resistivity_at_300_K_m_K_per_kW": 29, "conductivity_at_300_K_with_part_of_the_scattering_W_per_m_K": {"the change of mass alone": 26.1, "the change of the bonds alone": 39.1}, "other_conductivities_W_per_m_K": {"at 200 K": {"pure": 104, "with_defects": 29.3}, "at 400 K": {"pure": 42.9, "with_defects": 18.3}, "at 600 K": {"pure": 25.1, "with_defects": 13.4}, "with boundaries that limit free paths to 20 nm, at 300 K": {"pure": 6.33, "with_defects": 4.46}, "with boundaries that limit free paths to 100 nm, at 300 K": {"pure": 17.9, "with_defects": 8.96}, "with boundaries that limit free paths to 1000 nm, at 300 K": {"pure": 42.6, "with_defects": 15.0}}, "below_which_half_of_the_heat_is_carried_by_relaxation_times_at_300_K": {"frequency_THz": {"pure": 1.9}, "free_path_nm": {"pure": 350}}, "mean_scattering_rates_of_phonons_at_300_K_per_ns": {"0.5 THz": {"by_the_defects": 0.16, "by_their_mass_alone": 0.13, "by_their_bonds_alone": 0.039, "in_the_pure_crystal": 1.5}, "1 THz": {"by_the_defects": 4.6, "by_their_mass_alone": 4.6, "by_their_bonds_alone": 0.68, "in_the_pure_crystal": 2.8}, "1.5 THz": {"by_the_defects": 85, "by_their_mass_alone": 100, "by_their_bonds_alone": 5.5, "in_the_pure_crystal": 8.6}, "2 THz": {"by_the_defects": 58, "by_their_mass_alone": 44, "by_their_bonds_alone": 17}, "3 THz": {"by_the_defects": 49, "by_their_mass_alone": 26, "by_their_bonds_alone": 34, "in_the_pure_crystal": 14}}}, "lowest_resonance": "none up to 3.7 THz, below which over 90% of the pure crystal's heat is carried", "the_guest's_neighbours": [{"to": "4 Sb", "distance_Å": 2.67, "stretching_constant_eV_per_Å2": 8.0}], "Al's_neighbours_in_the_pure_crystal": [{"to": "4 Sb", "distance_Å": 2.68, "stretching_constant_eV_per_Å2": 5.0}], "principal_stiffnesses_against_moving_that_atom_alone_eV_per_Å2": {"W": [13.4, 13.5, 13.5], "Al in the pure crystal": [8.2, 8.2, 8.2]}}, "PBEsol": {"mean_conductivity_at_300_K_without_free_carriers_W_per_m_K": {"pure": 40.7, "1e17 per cm³": 40.5, "1e18 per cm³": 39.3, "1e19 per cm³": 32.4, "1e20 per cm³": 17.3, "1e21 per cm³": 6.14}, "defects_per_cm3_that_lower_it_by": {"a tenth": 3.7e+18, "half": 6.4e+19}, "with_1e20_defects_per_cm3": {"fall_at_300_K_percent": 57, "added_thermal_resistivity_at_300_K_m_K_per_kW": 33, "conductivity_at_300_K_with_part_of_the_scattering_W_per_m_K": {"the change of mass alone": 20.1, "the change of the bonds alone": 27.0}, "other_conductivities_W_per_m_K": {"at 200 K": {"pure": 68.7, "with_defects": 23.4}, "at 400 K": {"pure": 28.0, "with_defects": 13.8}, "at 600 K": {"pure": 16.6, "with_defects": 9.86}, "with boundaries that limit free paths to 20 nm, at 300 K": {"pure": 5.02, "with_defects": 3.6}, "with boundaries that limit free paths to 100 nm, at 300 K": {"pure": 12.2, "with_defects": 6.71}, "with boundaries that limit free paths to 1000 nm, at 300 K": {"pure": 25.9, "with_defects": 11.1}}, "below_which_half_of_the_heat_is_carried_by_relaxation_times_at_300_K": {"frequency_THz": {"pure": 1.3}, "free_path_nm": {"pure": 400}}, "mean_scattering_rates_of_phonons_at_300_K_per_ns": {"0.5 THz": {"by_the_defects": 0.23, "by_their_mass_alone": 0.17, "by_their_bonds_alone": 0.071, "in_the_pure_crystal": 1.7}, "1 THz": {"by_the_defects": 8.2, "by_their_mass_alone": 7.9, "by_their_bonds_alone": 1.6, "in_the_pure_crystal": 3.1}, "1.5 THz": {"by_the_defects": 86, "by_their_mass_alone": 70, "in_the_pure_crystal": 17}, "2 THz": {"by_the_defects": 53, "by_their_mass_alone": 26, "in_the_pure_crystal": 35}, "3 THz": {"by_their_mass_alone": 8.3, "by_their_bonds_alone": 15, "in_the_pure_crystal": 35}}}, "lowest_resonance": "none up to 3.3 THz, below which over 90% of the pure crystal's heat is carried", "the_guest's_neighbours": [{"to": "4 Sb", "distance_Å": 2.64, "stretching_constant_eV_per_Å2": 8.5}], "Al's_neighbours_in_the_pure_crystal": [{"to": "4 Sb", "distance_Å": 2.67, "stretching_constant_eV_per_Å2": 5.0}], "principal_stiffnesses_against_moving_that_atom_alone_eV_per_Å2": {"W": [13.7, 14.1, 14.2], "Al in the pure crystal": [7.9, 7.9, 7.9]}}}, "structure": {"host": {"cell_in_Å": {"r²SCAN": {"a": 6.184}, "PBEsol": {"a": 6.169}}, "sites_in_r²SCAN": [["Al", "4a", 0.0, 0.0, 0.0], ["Sb", "4c", 0.25, 0.25, 0.25]], "starting_structure": "a measured one from the Crystallography Open Database"}, "the_guest's_place_in_r²SCAN_as_fractions_of_the_cell": [0.002, 0.0, 0.998], "nearby_atoms_in_r²SCAN_in_Å_from_the_guest_with_x_along_a_and_y_in_the_plane_of_a_and_b": [["W", 0.0, 0.0, 0.0], ["Sb", 1.53, 1.54, 1.56], ["Sb", -1.54, -1.53, 1.54], ["Sb", -1.56, 1.54, -1.53], ["Sb", 1.54, -1.55, -1.54], ["Al", 3.1, 3.1, -0.02], ["Al", 0.02, 3.1, -3.1], ["Al", 3.1, -3.11, 0.04], ["Al", -0.04, -3.11, -3.1], ["Al", 3.11, 0.02, -3.11], ["Al", -3.12, -3.11, -0.02], ["Al", -3.12, -0.03, -3.1], ["Al", 3.1, -0.03, 3.12], ["Al", 0.02, -3.11, 3.12], ["Al", -3.12, 3.11, 0.04], ["Al", -0.04, 3.11, 3.12], ["Al", -3.12, 0.03, 3.12]]}, "notes": {"on all the methods": ["These values are for this defect alone, spread at random, with no clusters or precipitates. The higher concentrations may be far more than the crystal can dissolve.", "A charged defect comes with free carriers or with other defects that balance its charge, and their own scattering is left out, as is any heat that carriers conduct. For a shallow dopant, the free carriers can scatter more than the dopant does.", "The charge's pull on the ions is included only within the supercell. In 16 tests in r²SCAN, carrying it on to 11 Å by Coulomb's law typically raised the added resistivity by about 10% (from −4 to +21%), so it's probably a little low here, unless other charges screen that pull. The rates at the lowest frequencies typically rose by half, and at most nearly threefold, while some others fell. In 56 more tests it moved the lowest resonance by over 10% in about a tenth, and at most by a factor of two.", "Scattering by the defect's spin, or by its hopping between equivalent distortions, is left out.", "Spin–orbit coupling is left out.", "In r²SCAN, the added resistivity at 1e20 per cm³ changes by 1% without the finest mesh of wavevectors, by relaxation times, and by 2% if the second neighbours' own force constants come from the strain alone.", "The pure crystal's own force constants and scattering rates were calculated once beforehand, in 218 core-hours, which the runs below leave out.", "VASP prints its BRMIX warning once in a charged cell's first, rough run, since that starts from neutral atoms' density. That one is harmless."], "on r²SCAN": ["Left free, it lost some of the symmetry of r²SCAN's structure in the small supercell, but gained under 1 meV by that. The single k-point lacks that symmetry too and is the likely cause, so it was relaxed again with the symmetry held, and that is the structure used."]}, "run_times": ["r²SCAN relaxation in VASP, 13 runs (64 to 216 atoms): 493 to 3,730 s each on 32 vCPUs (AMD EPYC, Intel Xeon).", "r²SCAN relaxation in VASP (64 atoms): 212 s on 16 vCPUs (Intel Xeon).", "r²SCAN force constants in VASP, 3 runs (64 atoms): 1,553 to 2,050 s each on 16 vCPUs (AMD EPYC, Intel Xeon).", "the change in the force constants, and the supercell's stability, 4 runs: 1 to 2 s each on 4 vCPUs (AMD EPYC, Intel Xeon).", "r²SCAN force constants in VASP, 4 runs (216 atoms): 2,895 to 5,169 s each on 32 vCPUs (AMD EPYC, Intel Xeon).", "the T-matrix, and the Boltzmann equation in phono3py, 3 runs: 283 to 441 s each on 16 vCPUs (AMD EPYC, Intel Xeon).", "the scattering's phase shifts, for any resonances, 3 runs: 55 to 70 s each on 16 vCPUs (AMD EPYC).", "HSE06 relaxation in VASP (64 atoms): 1,092 s on 32 vCPUs (Intel Xeon).", "HSE06 single point, with the orbitals' phases, in VASP (64 atoms): 245 s on 32 vCPUs (Intel Xeon).", "HSE06 force constants in VASP (64 atoms): 1,880 s on 32 vCPUs (AMD EPYC).", "PBEsol relaxation in VASP (64 atoms): 718 s on 16 vCPUs (AMD EPYC).", "PBEsol force constants in VASP (64 atoms): 498 s on 16 vCPUs (AMD EPYC)."]}